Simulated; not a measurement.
{"formula": "La2MgAu4Ge3", "space_group": "P-4m2", "property": "plasma frequency and Fermi velocity", "method": {"name": "r²SCAN", "program": "The DFT code and BoltzTraP2 26.3.1", "known_error": "In our tests on 28 metals, its plasma frequencies missed the measured ones by 13% in the median and were mostly too high, most of all in the magnets Fe and FeSn, at 1.7 and 2.6 times the measured."}, "notes": ["BoltzTraP2 interpolated the bands from 252 irreducible k-points. The sums over the Fermi surface are at 300 K, without spin–orbit coupling. The plasma frequency is Drude's, unscreened. All electrons are taken to have one mean free path λ, which isn't calculated. Correlations that make electrons heavier are left out."], "values": {"plasma_frequency_eV": 4.02, "rms_fermi_velocity_1e5_m_per_s": 6.32, "resistivity_times_mean_free_path_1e-16_ohm_m2": 20.5, "lowest_plasma_frequency_eV": 3.71, "highest_plasma_frequency_eV": 4.17, "resistivity_times_mean_free_path_along_best_axis_1e-16_ohm_m2": 18.2, "resistivity_times_mean_free_path_along_worst_axis_1e-16_ohm_m2": 27.7}, "structure": {"cell": {"a": 4.392, "c": 11.025}, "sites": [["La", "2g", 0, 0.5, 0.2668], ["Mg", "1a", 0, 0, 0], ["Au", "1c", 0.5, 0.5, 0.5], ["Au", "1d", 0, 0, 0.5], ["Au", "2g", 0, 0.5, 0.8629], ["Ge", "1b", 0.5, 0.5, 0], ["Ge", "2g", 0, 0.5, 0.635]], "relaxed_in": "r²SCAN", "starting_structure": "a calculated one from the Alexandria database"}, "ground_state": {"method": "r²SCAN", "program": "dft", "energy_above_hull_meV_per_atom": 31, "magnetic_order": "none"}, "notes_on_the_results": {"notes": ["The plasma frequency is 4.17 eV in the ab plane and 3.71 along c, with a root mean square of 4.02. On their own k-mesh, these sums have 0.33 states per eV and atom at the Fermi level.", "The resistivity times λ is 18.2 × 10⁻¹⁶ Ω m² in the ab plane and 27.7 along c, with a harmonic mean of 20.5."]}, "run_times": {"this_property": ["r²SCAN single point with band energies (10 atoms, 200 k-points, bands at 50 k-points): 25 s on 4 vCPUs (AMD EPYC).", "r²SCAN single point with band energies, 4 runs (10 atoms, 200 k-points): from 19 s (bands at 105 k-points) to 60 s (bands at 320 k-points) on 16 vCPUs, summing to 2.2 min.", "BoltzTraP2, band interpolation and Boltzmann transport, 3 runs (10 atoms, 5 bands): from 7 s (50 irreducible k-points) to 7 s (252 irreducible k-points) on 4 vCPUs (AMD EPYC), summing to 21 s.", "Together these used 39 vCPU-minutes."]}}